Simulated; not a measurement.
{"formula": "K6BaCl8", "space_group": "Fm-3m", "property": "Bader charges", "method": {"name": "r²SCAN+rVV10, with Bader's analysis of the density", "program": "our DFT code", "known_error": "In our tests on over 100 crystals, our DFT code's and VASP's mean charges of an element differed by 0.01 e in the median, and by about 0.3 e at most, in perchlorates, where our DFT code's match a calculation with all the electrons."}, "notes": ["A Bader charge is not an oxidation state: in a salt it's usually smaller, and in an alloy it also counts how the atoms share the space.", "Our own script averages the atoms' charges, and gives any maximum of the density on a bond between two like atoms of a non-metal or metalloid to those atoms.", "The remaining notes are on the crystal's structure and ground state.", "The gap of a halide in r²SCAN+rVV10 is typically 25 to 35% too narrow, by our tests."], "values": {"mean_charges_e": {"K": 0.86, "Ba": 1.56, "Cl": -0.84}, "mean_basin_volumes_Å3": {"K": 21.7, "Ba": 26.5, "Cl": 39.2}}, "structure": {"cell": {"a": 12.573}, "sites": [["K", "24d", 0, 0.25, 0.25], ["Ba", "4a", 0, 0, 0], ["Cl", "8c", 0.25, 0.25, 0.25], ["Cl", "24e", 0.2401, 0, 0]], "relaxed_in": "r²SCAN+rVV10", "starting_structure": "a calculated one from the Alexandria database"}, "ground_state": {"method": "r²SCAN+rVV10", "program": "our DFT code", "energy_above_hull_meV_per_atom": 50, "magnetic_order": "none"}, "notes_on_the_results": {"notes": ["The basins leave out 5% of the cell, where the density is under 0.001 electrons per bohr³."]}, "run_times": {"this_property": ["Our DFT code, r²SCAN+rVV10 single point with Bader charges (15 atoms, 5×5×5 k-mesh): 31 s on 4 vCPUs (Intel Xeon)."]}}